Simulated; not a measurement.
{"material": "amorphous As₃₈Se₃₆Te₂₆", "family": "infrared chalcogenide glasses", "design": {"base": "Te", "second": "Se", "second_percent": 36, "third": "As", "third_percent": 38, "fourth": null, "fourth_percent": 0}, "nominal_atomic_percent": {"As": 38.0, "Se": 36.0, "Te": 26.0}, "method": "A learned potential (a NEP) cooled 6 melts of about 100 atoms (starting temperature 1200 K) at 0.7 K/ps, under 0.3 GPa, and another, PET-MAD, annealed them. r²SCAN+rVV10 then relaxed each glass's atoms and volume at 0 K. The melts were cooled under a load, which was chosen to bring six trial glasses near their measured densities. So fast a quench leaves more disorder than a real glass has, and the composition may really crystallise or unmix. VASP then calculated the cells in r²SCAN+rVV10 at one k-point, without spin. A cell counts as relaxed if no force is over 0.15 eV/Å. A learned potential proposes how the ions follow a strain or a field, and directions in which it slides are pinned. That can leave one cell's modulus a fifth too high. The moduli are Voigt's averages, an upper bound. Neighbours are counted within 0.4 Å of the sum of their covalent radii but not across four-membered rings, and their means are over the atoms. The mean bond length averages each kind of bond's median. The formation energy is from the elements' crystals and molecules, whose runs had their own cutoff and k-meshes, with no correction. The electrons' responses are plain r²SCAN's. The spectrum is of independent electrons on a finer mesh, with the empty bands raised by HSE06's shift. Tauc's line is fitted where α is 100,000 to 400,000 per cm. The index is at 1550 nm, from that spectrum alone. The index leaves out the defects' absorption, below the Tauc gap or under 0.25 eV in r²SCAN. A nearly gapless cell's index can be a fifth from the others'.", "check_against_measurements": {"summary": "Against measurements on chalcogenide films and glasses, this method's mean error, and its root-mean-square error in a change, were: density 3% low and 4% (32 cases, and 1 with no value); Young's modulus 14% low and 20% (32 cases); index 7% high and 11% (18 cases); dielectric constant κ 4% high and 24% (8 cases, and 2 with no value); Tauc gap 22% low and 29% (27 cases). Over amorphous materials of all sorts, they were 1% high and 2% for 50 bond lengths, and 1% high and 13% for 53 coordination numbers. Between like materials the Tauc gap did no better than predicting no change. There were too few cases to judge dielectric constant κ. No formation energy or thermal conductivity was compared.", "properties": {"density": {"bar": "met", "least_change_taken_as_resolved": "10%"}, "Young's modulus": {"bar": "missed, with an error in a change of 20%, against a bar of 13% and 44% for predicting no change", "least_change_taken_as_resolved": "22%"}, "refractive index": {"bar": "missed, with an error in a change of 11%, against a bar of 3.5% and 22% for predicting no change", "least_change_taken_as_resolved": "13%"}, "mean bond length": {"bar": "missed, with an error in a change of 2.7% among films, against a bar of 2% and 22% for predicting no change", "least_change_taken_as_resolved": "4%"}, "mean coordination number": {"bar": "missed, with an error in a change of 13% (15% among films), against a bar of 10% and 69% for predicting no change", "least_change_taken_as_resolved": "17%"}}, "failed": {"Tauc gap, between like materials": "an error in a change of 29%, against a bar of 9% and 24% for predicting no change"}}, "remarks": ["Tauc's line is fitted to the cells' mean r²SCAN spectrum of independent electrons, raised by that much, where α is 100,000 to 400,000 cm⁻¹."], "density_g_per_cm3": {"mean": 4.83, "standard_error": 0.025, "cells": 6}, "youngs_modulus_gpa": {"mean": 16.202, "standard_error": 0.909, "cells": 5}, "refractive_index": {"mean": 3.598, "standard_error": 0.045, "cells": 4}, "tauc_gap_ev": {"mean": 0.948, "standard_error": 0.076, "cells": 4}, "mean_coordination": {"mean": 2.417, "standard_error": 0.006, "cells": 6}, "mean_bond_length_angstrom": {"mean": 2.524, "standard_error": 0.001, "cells": 6}, "formation_energy_ev_per_atom": {"mean": 0.029, "standard_error": 0.001, "cells": 6}, "reuss_lower_bound_on_youngs_modulus_gpa": 14.394, "neighbours": {"As": {"As": {"number": 0.553, "median_distance_angstrom": 2.504}, "Se": {"number": 1.737, "median_distance_angstrom": 2.424}, "Te": {"number": 0.728, "median_distance_angstrom": 2.654}}, "Se": {"As": {"number": 1.833, "median_distance_angstrom": 2.424}, "Te": {"number": 0.148, "median_distance_angstrom": 2.58}}, "Te": {"As": {"number": 1.064, "median_distance_angstrom": 2.654}, "Se": {"number": 0.205, "median_distance_angstrom": 2.58}, "Te": {"number": 0.846, "median_distance_angstrom": 2.793}}}, "spectrum": {"note": "Near and below the gap it includes the defect states that so fast a quench leaves.", "photon_energy_ev": [0.4, 0.9, 1.4, 1.9, 2.4, 2.9, 3.4, 3.9], "epsilon_2": [0.0, 2.469, 3.736, 6.965, 10.2, 11.79, 11.982, 11.332]}, "notes_on_the_results": {"remarks": ["Cell 1 gave no response to a field. Its gap in r²SCAN is under 0.25 eV, which is too narrow for a finite field.", "Cell 3 gave no response to a field. Its Born charges missed their sum rule by over 0.1 e an atom, as a stalled run's can, and it is left out.", "Cell 4 gave no response to a field. Its ε∞ was very uneven or far too large, as a level in the gap can make it, and is left out.", "Cell 5 gave no elastic constants. They came out unstable, which this method's noise can cause.", "HSE06's highest filled and lowest empty levels at Γ, which may be a defect's, lie 0.18, 0.70, 1.27, 1.08 eV apart in the cells. It puts the six levels on each side of the gap 0.38 eV further apart, on average, than r²SCAN does.", "The cells' own indices are 3.467, 3.676, 3.612, 3.635, and those cells' mean density is 4.842 g/cm³."]}, "run_times": ["melt and quench on a learned NEP in LAMMPS, and an anneal on PET-MAD-S 1.6, 6 runs (100 atoms): 705 to 1,149 s each on 4 vCPUs (AMD EPYC, Intel Xeon).", "r²SCAN+rVV10 relaxation in VASP, 6 runs (100 atoms): 589 to 3,080 s each on 16 vCPUs (AMD EPYC, Intel Xeon).", "r²SCAN response to a field in VASP, with no result: 133 s on 16 vCPUs (AMD EPYC).", "r²SCAN+rVV10 elastic constants in VASP, 5 runs (100 atoms): 977 to 1,812 s each on 16 vCPUs (AMD EPYC).", "HSE06 levels in VASP, 4 runs (100 atoms): 174 to 383 s each on 16 vCPUs (AMD EPYC, Intel Xeon).", "r²SCAN optical spectrum in VASP, 4 runs (100 atoms): 600 to 916 s each on 16 vCPUs (AMD EPYC, Intel Xeon).", "r²SCAN response to a field in VASP, 3 runs (100 atoms): 2,297 to 2,952 s each on 16 vCPUs (AMD EPYC).", "r²SCAN+rVV10 force constants in VASP, 2 runs (100 atoms): 462 to 468 s each on 16 vCPUs (Intel Xeon).", "r²SCAN+rVV10 elastic constants in VASP, with no result: 1,485 s on 16 vCPUs (AMD EPYC)."]}